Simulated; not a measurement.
{"formula": "CsSrNp2O7", "space_group": "P4/mmm", "property": "relaxed structure and formation energy", "method": {"name": "r²SCAN", "program": "dft", "known_error": "On compounds of Pa to Cm in our tests, with or without rVV10, it missed over 50 measured formation enthalpies by 0.07 to 0.08 eV per atom and 147 volumes by 2.2% on average."}, "notes": ["A learned potential took the relaxation's first steps, and DFT finished it. No distortion of lower symmetry was looked for, except any that an order of spins or orbitals brings, so the crystal may be unstable against one.", "The values with spin–orbit coupling rest on a further run, with no atom moved and the spins started along c. All the others leave it out. With Pa to Cm we haven't tested the coupling's effect on the formation energy against measurement, and it can differ much between functionals and between programs.", "The hull is built from a list of measured and predicted phases of these elements, in the same method. Most of those were relaxed by a learned potential and then loosely by DFT, which in a few left the potential's cell as it was.", "In our tests the cohesive energies of Th to Cm missed by up to 1 eV per atom.", "A label such as O1 counts that element's sites, in the structure's order.", "The formation energy is relative to bcc Cs, fcc Sr (ferromagnetic in r²SCAN, unlike the real metal; the moments lower that metal by about 8 meV per Sr atom), α-Np and O₂ molecules.", "Our list of phases has no other structure of this formula, so none was compared.", "A partly filled 5f shell has several states in r²SCAN, and a calculation can end in one that is up to 0.1 eV per atom above the lowest, with another gap and another ranking of the magnetic orders.", "The moments on neptunium are the spins alone, without the orbital moment, which opposes the spin and is usually as large or larger. The real moments on neptunium, and their order, may be quite different, or they may vanish.", "Neptunium has no stable isotope, so this crystal is radioactive.", "Its two gaps alone don't show whether spin–orbit coupling has inverted the bands.", "With spin–orbit coupling a gap in r²SCAN is usually too narrow, unless the bands are inverted, so it needn't be nearer the real one than the gap without.", "r²SCAN can choose the wrong magnetic order, or give one to a crystal that really has none."], "structure": {"cell": {"a": 4.265, "c": 10.965}, "sites": [["Cs", "1a", 0, 0, 0], ["Sr", "1b", 0, 0, 0.5], ["Np", "2h", 0.5, 0.5, 0.3073], ["O", "1d", 0.5, 0.5, 0.5], ["O", "2h", 0.5, 0.5, 0.1367], ["O", "4i", 0, 0.5, 0.3369]], "relaxed_in": "r²SCAN", "before_relaxation": {"source": "a calculated one from the Alexandria database", "space_group": "P4/mmm", "cell": {"a": 4.284, "c": 11.171}, "sites": [["Cs", "1a", 0, 0, 0], ["Sr", "1b", 0, 0, 0.5], ["Np", "2h", 0.5, 0.5, 0.3093], ["O", "1d", 0.5, 0.5, 0.5], ["O", "2h", 0.5, 0.5, 0.1394], ["O", "4i", 0, 0.5, 0.3368]]}}, "values": {"formation_energy_eV_per_atom": -3.054, "energy_above_hull_meV_per_atom": 96, "cohesive_energy_eV_per_atom": 5.88, "band_gap_eV": 0.38, "gap_is_direct": false, "least_direct_gap_eV": 0.51, "density_g_per_cm3": 6.72, "volume_Å3_per_atom": 18.13, "magnetic_order": "ferromagnetic", "kind_of_order_is_decided_in_this_method": true, "net_moment_μB_per_formula_unit": 1.0, "formation_energy_with_spin_orbit_eV_per_atom": -3.098, "band_gap_with_spin_orbit_eV": 0.12, "dimensions_of_bonding": 3, "is_polar": false, "nearest_neighbours_Å": {"Np–O": 1.87, "Sr–O": 2.78, "Cs–O": 3.37}, "neighbours": {"Cs": "8 O at 3.37 Å [distorted CsO₈ cube]", "Sr": "12 O (8 at 2.78 and 4 at 3.02 Å) [SrO₁₂ cuboctahedron]", "Np": "6 O (1 at 1.87, 1 at 2.11 and 4 at 2.16 Å) [NpO₆ octahedron, uneven bonds, angles 81 to 99°]", "O1": "2 Np at 2.11 Å (180° apart) and 4 Sr at 3.02 Å", "O2": "1 Np at 1.87 Å and 4 Cs at 3.37 Å", "O3": "2 Np at 2.16 Å (163° apart) and 2 Sr at 2.78 Å"}, "shortest_distances_of_other_pairs_Å": {"Sr–Np": 3.68}, "lowest_mixture_of_other_formulas": [{"formula": "SrNpO4", "space_group": "Pbcm", "share_of_atoms": 0.545, "formation_energy_eV_per_atom": -3.276, "structure_is_by_analogy": true}, {"formula": "Cs2NpO4", "space_group": "I4/mmm", "share_of_atoms": 0.318, "formation_energy_eV_per_atom": -2.701, "structure_is_from": "the Materials Project"}, {"formula": "NpO2", "space_group": "Fm-3m", "share_of_atoms": 0.136, "formation_energy_eV_per_atom": -3.689, "structure_is_from": "the Materials Project"}], "energy_above_that_mixture_meV_per_atom": 96}, "notes_on_the_results": {"notes": ["Through its 12 O, Sr shares faces with 4 Sr and 8 Np, and corners with 4 Sr. Through its 6 O, Np shares faces with 4 Sr, and corners with 5 Np (Np–O–Np 163 to 180°). That count leaves out Cs.", "In its magnetic order, a distortion shifts atoms by up to 0.06 Å, which is averaged out in the structure that is given. Before that averaging, half of Np has 6 O (1 at 1.88, 4 at 2.11 and 1 at 2.14 Å) and half has 6 O (1 at 1.86, 1 at 2.08 and 4 at 2.21 Å).", "Both edges of the gap belong to the majority spin. Its gap is called direct or indirect in the zone of the magnetic cell, which is twice as large as the crystal's primitive cell and folds its bands. r²SCAN puts the filled 5f levels of neptunium too high and the empty ones too low, so the real gap may be much wider than r²SCAN's, as it was by 1.5 to 2 eV in our tests of three dioxides."]}, "run_times": {"relaxation_and_ground_state": ["The learned potential PET-OMat, first guess at the structure, which DFT may not use (11 atoms): 7 s on 4 vCPUs (AMD EPYC).", "r²SCAN single point, 18 runs: from 22 s (11 atoms, 100 k-points, light settings) to 3.2 min (22 atoms, 75 k-points, spin-polarised, light settings) on 4 vCPUs (Intel Xeon), summing to 23 min.", "r²SCAN single point, 22 runs (spin-polarised): from 19 s (22 atoms, 64 k-points, light settings) to 3.1 min (22 atoms, 75 k-points, light settings) on 16 vCPUs, summing to 23 min.", "r²SCAN relaxation, 5 runs (spin-polarised): from 71 s (11 atoms, 432 k-points, 2 steps) to 5.9 min (22 atoms, 100 k-points, 10 steps) on 16 vCPUs, summing to 15 min.", "r²SCAN single point with band energies, 3 runs (22 atoms, spin-polarised): from 41 s (32 k-points, bands at 13 k-points) to 2.0 min (100 k-points, bands at 59 k-points) on 16 vCPUs (Intel Xeon), summing to 3.8 min.", "r²SCAN+SOC single point with band energies, 2 runs (22 atoms, 32 k-points): 2.7 min (bands at 13 k-points) and 9.3 min (with a search for the band edges over many further k-points) on 16 vCPUs.", "Together these used 16 vCPU-hours."]}}